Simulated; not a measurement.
{"material": "W₂B on β-Ga₂O₃(001)", "family": "contacts to zinc oxide and gallium oxide", "design": {"semiconductor": "beta-Ga2O3", "face": "(001)", "contact": "W2B"}, "name": "W₂B on β-Ga₂O₃(001)", "semiconductor": "beta-Ga2O3", "semiconductor_face": "(001)", "contact": "W2B", "contact_structure": "relaxed from COD 1511333", "contact_space_group": "I4/mcm", "spin": "none, so any magnetic order is left out", "terminating_element": null, "segregated_element": null, "method": "Periodic cells of alternating semiconductor and contact, each with two interfaces and its own orientation of the contact, which takes the strain. The learned potential PET-MAD chose each cell's endings and arrangement. The DFT code then relaxed all but the semiconductor's middle in r²SCAN (PAW, 480 eV). A barrier joins r²SCAN's Fermi level to the bulk's HSE06 band edges through the electrostatic potential in that middle. It and the interface energy are means of the cell's two interfaces. The interface energy is against the bulk semiconductor and the strained contact, whose strain energy is the learned potential's, at the chemical potentials given, which are in the middle of any range that is left free, and against the pure element for any added atoms. That with no reservoir has each cell at the potentials that favour it least, of those that the two crystals allow. A relaxation has settled once its forces are under 0.12 eV/Å and the next step promises under 0.03 eV, or once they are under 0.35 eV/Å and two steps have gained under 0.03 eV.", "check_against_measurements": {"summary": "This method failed its comparison with measurements on such contacts. Against published electron barriers of 28 contacts on ZnO and β-Ga₂O₃, it was 0.57 eV off (root mean square), and 0.28 eV too low on average. The difference between two contacts was 0.75 eV off, which is worse than the 0.25 eV of predicting none, as it makes barriers vary with the metal far more than measured ones do. Compounds and interface energies are unchecked. That comparison came before the search was made to favour stoichiometric faces, and a rerun of most of its cases was still worse than predicting none. The calculated gaps of ZnO and β-Ga₂O₃ are only 2.50 and 4.19 eV, against a measured 3.35 (as quoted in Allen's thesis, University of Canterbury, 2008) and 4.88 (as quoted by Mock et al., Physical Review B 96, 245205, 2017), so hole barriers are probably too low. So these values are this method's, and aren't known to be a real contact's.", "properties": {}}, "notes": ["every interface is clean and at 0 K; the search lets the outer 3 to 4 Å of each crystal mix, which for a reactive metal can take up most or all of the contact, as that may be only 11 Å thick", "the search is short and can miss the lowest arrangement, and the barriers have no image lowering or band bending", "the k-mesh is shifted to leave out the zone's centre, so states at a band's very edge aren't sampled; a negative barrier means that the Fermi level lies in the band, and its size is rough", "in choosing the cells, any more or less O than a stoichiometric face has was priced at whichever end of the semiconductor's range of chemical potentials favours it least"], "caution": "Some of these results are doubtful; see the notes after them.", "electron_barrier_eV": 0.21, "hole_barrier_eV": 3.98, "hse06_band_gap_eV": 4.19, "interface_energy_J_per_m2": 2.55, "interface_energy_with_no_reservoir_J_per_m2": 2.61, "values_are": "means over the cells", "cells_without_a_result": 0, "barrier_standard_error_eV": 0.16, "barrier_standard_error_is": "from the 0.27 eV by which such a contact's cells usually scatter", "chemical_potentials_against_the_elements_eV": {"Ga": -2.61, "O": -1.74, "W": -0.2, "B": -0.4}, "cells": [{"contact_face": "(110)", "contact_strains_percent": [3.1, -3.5], "area_angstrom2": 74.5, "formula": "B34Ga64O96W64", "electron_barrier_eV": 0.51, "hole_barrier_eV": 3.68, "interface_energy_J_per_m2": 2.48, "rough_electron_barriers_at_the_semiconductors_upper_and_lower_faces_from_the_field_in_its_middle_eV": [0.2, 0.82], "k_mesh": [4, 4, 1], "largest_force_eV_per_angstrom": 0.117, "relaxation_settled": true, "thickest_mixed_layer_angstrom": 0.0, "contact_atoms": 98, "contact_atoms_over_3.6_angstrom_from_the_semiconductors": 67, "structure_from_the_learned_potential": {"lattice_angstrom": [[4.557, 6.128, 0.0], [-7.596, 6.128, 0.0], [-1.457, 6.098, 39.27]], "species": ["W", "W", "W", "W", "W", "W", "W", "W", "W", "W", "W", "W", "B", "B", "B", "B", "B", "B", "B", "B", "W", "W", "W", "W", "B", "O", "O", "O", "O", "Ga", "Ga", "O", "Ga", "O", "Ga", "O", "O", "Ga", "Ga", "Ga", "Ga", "O", "O", "O", "O", "O", "O", "O", "O", "Ga", "Ga", "Ga", "Ga", "O", "O", "O", "O", "Ga", "Ga", "Ga", "Ga", "O", "O", "O", "O", "O", "O", "O", "O", "Ga", "Ga", "Ga", "Ga", "O", "O", "O", "O", "Ga", "Ga", "Ga", "Ga", "O", "O", "O", "O", "O", "O", "O", "O", "Ga", "Ga", "Ga", "Ga", "O", "O", "O", "O", "Ga", "Ga", "Ga", "Ga", "O", "O", "O", "O", "O", "O", "O", "O", "Ga", "Ga", "Ga", "Ga", "O", "O", "O", "O", "Ga", "Ga", "Ga", "Ga", "O", "O", "O", "O", "O", "O", "O", "O", "Ga", "Ga", "Ga", "Ga", "O", "O", "O", "O", "Ga", "Ga", "Ga", "Ga", "O", "O", "O", "O", "O", "O", "O", "O", "Ga", "Ga", "Ga", "Ga", "O", "O", "O", "O", "Ga", "Ga", "Ga", "Ga", "O", "O", "O", "O", "O", "O", "O", "O", "Ga", "Ga", "Ga", "Ga", "O", "O", "O", "O", "Ga", "Ga", "Ga", "Ga", "O", "O", "O", "O", "B", "W", "W", "W", "W", "W", "W", "W", "W", "W", "W", "W", "W", "B", "B", "B", "B", "B", "B", "B", "B", "W", "W", "W", "W", "W", "W", "W", "W", "W", "W", "W", "W", "W", "W", "W", "W", "B", "B", "B", "B", "B", "B", "B", "B", "W", "W", "W", "W", "W", "W", "W", "W", "W", "W", "W", "W", "W", "W", "W", "W", "B", "B", "B", "B", "B", "B", "B", "B", "W", "W", "W", "W"], "cartesian_positions_angstrom": [[2.876, 6.269, -15.044], [-0.901, 9.38, -15.072], [-5.074, 7.825, -15.027], [-1.288, 4.735, -14.988], [-3.908, 5.341, -14.916], [-0.119, 2.26, -14.848], [-3.536, 9.926, -14.866], [0.264, 6.853, -14.811], [-2.408, 7.303, -13.666], [-6.715, 5.762, -13.56], [-2.833, 2.599, -13.488], [1.322, 4.112, -13.352], [1.82, 6.368, -13.053], [3.268, 5.21, -13.054], [1.411, 1.753, -13.04], [-0.539, 8.388, -13.035], [-2.47, 4.901, -12.992], [-4.624, 6.741, -13.008], [-2.023, 9.442, -13.018], [-1.028, 3.766, -12.749], [-4.686, 4.455, -12.466], [-0.41, 5.924, -12.374], [-4.192, 8.926, -12.262], [-0.798, 1.29, -12.227], [-3.224, 6.105, -11.913], [3.146, 6.383, -10.627], [-5.888, 5.347, -10.829], [-0.014, 6.488, -10.601], [-3.012, 6.272, -10.553], [1.527, 3.508, -10.499], [-1.487, 3.523, -10.354], [0.01, 2.277, -10.319], [-2.636, 9.994, -10.456], [-4.786, 8.22, -10.375], [0.132, 9.46, -10.171], [-2.866, 2.4, -9.767], [-1.481, 8.63, -9.737], [-0.097, 0.54, -9.271], [-4.663, 6.445, -9.582], [1.546, 6.628, -9.46], [-1.535, 6.765, -9.347], [1.534, 4.673, -8.992], [-1.442, 4.727, -8.92], [-3.036, 10.878, -8.809], [-4.499, 4.663, -8.731], [-6.085, 6.792, -8.232], [2.988, 6.747, -8.03], [-3.022, 6.756, -8.081], [0.042, 6.76, -8.071], [-0.003, 4.817, -7.492], [3.052, 4.792, -7.438], [-3.056, 4.873, -7.398], [-1.504, 10.922, -7.405], [-0.006, 2.875, -7.305], [-4.545, 9.022, -7.248], [-3.05, 2.971, -7.059], [-1.508, 9.054, -7.041], [-6.066, 8.1, -6.827], [-1.535, 2.008, -6.761], [-3.037, 8.078, -6.784], [0.015, 8.083, -6.752], [-3.033, 11.325, -6.279], [-4.583, 5.271, -6.246], [1.513, 5.086, -6.319], [-1.498, 5.155, -6.296], [0.008, 7.568, -5.015], [-1.514, 1.479, -5.031], [-3.046, 7.608, -5.029], [-6.083, 7.642, -5.069], [-3.038, 10.878, -4.484], [-4.557, 4.751, -4.484], [1.519, 4.751, -4.484], [-1.519, 4.751, -4.484], [0.0, 3.757, -4.196], [-4.557, 9.885, -4.196], [-3.038, 3.757, -4.196], [-1.519, 9.885, -4.196], [0.0, 1.848, -3.866], [-4.557, 7.976, -3.866], [1.519, 7.976, -3.866], [-1.519, 7.976, -3.866], [-3.038, 12.213, -3.178], [-4.557, 6.085, -3.178], [1.519, 6.085, -3.178], [-1.519, 6.085, -3.178], [0.0, 8.141, -2.462], [-1.519, 2.013, -2.462], [-3.038, 8.141, -2.462], [-6.076, 8.141, -2.462], [0.0, 6.251, -1.775], [3.038, 6.251, -1.775], [-3.038, 6.251, -1.775], [-6.076, 6.251, -1.775], [0.0, 4.341, -1.445], [3.038, 4.341, -1.445], [-3.038, 4.341, -1.445], [-1.519, 10.469, -1.445], [0.0, 9.476, -1.156], [-1.519, 3.348, -1.156], [-3.038, 9.476, -1.156], [1.519, 3.348, -1.156], [0.0, 0.476, -0.616], [-4.557, 6.604, -0.616], [1.519, 6.604, -0.616], [-1.519, 6.604, -0.616], [0.0, 9.008, 0.616], [-1.519, 2.88, 0.616], [-3.038, 9.008, 0.616], [1.519, 2.88, 0.616], [0.0, 0.008, 1.156], [-4.557, 6.136, 1.156], [1.519, 6.136, 1.156], [-1.519, 6.136, 1.156], [0.0, 5.143, 1.445], [3.038, 5.143, 1.445], [-3.038, 5.143, 1.445], [-6.076, 5.143, 1.445], [0.0, 3.233, 1.775], [-4.557, 9.361, 1.775], [-3.038, 3.233, 1.775], [-1.519, 9.361, 1.775], [0.0, 1.343, 2.462], [-4.557, 7.471, 2.462], [1.519, 7.471, 2.462], [-1.519, 7.471, 2.462], [0.0, 9.527, 3.178], [-1.519, 3.399, 3.178], [-3.038, 9.527, 3.178], [1.519, 3.399, 3.178], [0.0, 7.636, 3.866], [-1.519, 1.509, 3.866], [-3.038, 7.636, 3.866], [-6.076, 7.636, 3.866], [0.0, 5.727, 4.196], [3.038, 5.727, 4.196], [-3.038, 5.727, 4.196], [-6.076, 5.727, 4.196], [-4.557, 4.734, 4.484], [-1.519, 4.734, 4.484], [-3.038, 10.861, 4.484], [1.519, 4.734, 4.484], [0.005, 1.899, 5.044], [-4.564, 8.024, 5.038], [1.512, 8.015, 5.011], [-1.51, 7.998, 5.049], [-4.585, 4.309, 6.283], [-1.496, 4.309, 6.274], [-3.024, 10.383, 6.289], [1.511, 4.329, 6.315], [1.532, 7.474, 6.729], [-1.528, 7.501, 6.79], [-4.573, 7.524, 6.782], [-0.003, 1.409, 6.796], [3.054, 6.51, 7.005], [-3.056, 6.545, 7.069], [-6.09, 6.573, 7.18], [0.007, 6.589, 7.259], [-3.039, 4.661, 7.39], [3.058, 4.644, 7.438], [-0.01, 4.672, 7.462], [-1.535, 10.802, 7.454], [-3.046, 2.738, 7.962], [0.036, 2.752, 8.139], [-4.595, 8.849, 8.135], [-1.535, 8.827, 8.156], [-1.539, 4.784, 8.822], [-4.647, 4.746, 8.869], [-3.098, 10.868, 8.89], [1.48, 4.74, 8.995], [0.045, 8.907, 9.23], [-1.509, 2.873, 9.366], [-3.072, 8.944, 9.455], [1.531, 2.831, 9.465], [3.014, 7.115, 9.519], [-3.04, 7.082, 9.698], [-6.209, 7.106, 9.969], [-0.098, 7.179, 10.172], [-4.586, 6.079, 10.262], [1.617, 6.104, 10.285], [4.39, 6.058, 10.325], [-1.66, 6.005, 10.335], [-3.077, 3.076, 10.405], [-4.611, 9.04, 10.864], [-0.354, 3.297, 10.945], [-1.986, 9.512, 11.014], [-3.328, 3.354, 11.719], [-3.485, 9.974, 12.411], [0.307, 6.877, 12.432], [-5.014, 7.854, 12.58], [-0.008, 2.232, 12.544], [-1.222, 4.706, 12.583], [-0.888, 9.361, 12.655], [2.955, 6.217, 12.681], [-3.852, 5.359, 12.659], [-6.484, 5.85, 13.75], [-2.685, 2.748, 13.789], [1.469, 4.316, 13.823], [-2.325, 7.358, 13.822], [-2.319, 9.769, 14.44], [-0.109, 7.943, 14.47], [1.48, 6.697, 14.468], [-3.89, 11.0, 14.478], [-0.535, 3.364, 14.481], [1.196, 2.018, 14.492], [-2.572, 5.052, 14.526], [-4.399, 6.532, 14.536], [-0.469, 5.729, 15.085], [-4.269, 8.812, 15.088], [-0.854, 1.116, 15.12], [-4.652, 4.208, 15.131], [1.059, 7.798, 16.477], [-3.112, 6.27, 16.467], [-2.726, 10.866, 16.467], [0.683, 3.198, 16.461], [2.224, 5.28, 16.4], [-1.946, 3.742, 16.434], [-1.57, 8.348, 16.402], [-5.754, 6.812, 16.426], [-0.45, 5.778, 17.774], [-4.628, 4.25, 17.793], [-4.244, 8.842, 17.773], [-0.828, 1.178, 17.786], [3.558, 4.985, 18.409], [-0.623, 3.46, 18.416], [-0.258, 8.066, 18.414], [-4.425, 6.529, 18.419], [-2.171, 9.608, 18.422], [1.25, 1.949, 18.422], [1.624, 6.545, 18.417], [-2.555, 5.02, 18.424], [-6.519, 5.782, 19.065], [1.459, 4.254, 19.048], [-2.724, 2.721, 19.059], [-2.344, 7.32, 19.057], [2.96, 6.262, 20.342], [-1.22, 4.736, 20.354], [-0.841, 9.326, 20.368], [-5.014, 7.797, 20.365], [-3.47, 9.877, 20.434], [-0.047, 2.224, 20.42], [0.325, 6.818, 20.421], [-3.852, 5.284, 20.437], [1.42, 4.193, 21.71], [-2.776, 2.666, 21.722], [-2.388, 7.258, 21.73], [-6.55, 5.708, 21.74], [-2.021, 9.47, 22.38], [1.415, 1.801, 22.368], [1.765, 6.426, 22.334], [-2.394, 4.867, 22.358], [-0.412, 8.206, 22.389], [-4.594, 6.674, 22.378], [3.422, 5.115, 22.354], [-0.796, 3.62, 22.357], [-4.596, 4.301, 23.058], [-4.208, 8.889, 23.079], [-0.787, 1.243, 22.967], [-0.423, 5.849, 23.04]]}, "structure_relaxed_in_r2scan": {"lattice_angstrom": [[4.557, 6.128, 0.0], [-7.596, 6.128, 0.0], [-1.417, 6.153, 39.236]], "species": ["W", "W", "W", "W", "W", "W", "W", "W", "W", "W", "W", "W", "B", "B", "B", "B", "B", "B", "B", "B", "W", "W", "W", "W", "B", "O", "O", "O", "O", "Ga", "Ga", "O", "Ga", "O", "Ga", "O", "O", "Ga", "Ga", "Ga", "Ga", "O", "O", "O", "O", "O", "O", "O", "O", "Ga", "Ga", "Ga", "Ga", "O", "O", "O", "O", "Ga", "Ga", "Ga", "Ga", "O", "O", "O", "O", "O", "O", "O", "O", "Ga", "Ga", "Ga", "Ga", "O", "O", "O", "O", "Ga", "Ga", "Ga", "Ga", "O", "O", "O", "O", "O", "O", "O", "O", "Ga", "Ga", "Ga", "Ga", "O", "O", "O", "O", "Ga", "Ga", "Ga", "Ga", "O", "O", "O", "O", "O", "O", "O", "O", "Ga", "Ga", "Ga", "Ga", "O", "O", "O", "O", "Ga", "Ga", "Ga", "Ga", "O", "O", "O", "O", "O", "O", "O", "O", "Ga", "Ga", "Ga", "Ga", "O", "O", "O", "O", "Ga", "Ga", "Ga", "Ga", "O", "O", "O", "O", "O", "O", "O", "O", "Ga", "Ga", "Ga", "Ga", "O", "O", "O", "O", "Ga", "Ga", "Ga", "Ga", "O", "O", "O", "O", "O", "O", "O", "O", "Ga", "Ga", "Ga", "Ga", "O", "O", "O", "O", "Ga", "Ga", "Ga", "Ga", "O", "O", "O", "O", "B", "W", "W", "W", "W", "W", "W", "W", "W", "W", "W", "W", "W", "B", "B", "B", "B", "B", "B", "B", "B", "W", "W", "W", "W", "W", "W", "W", "W", "W", "W", "W", "W", "W", "W", "W", "W", "B", "B", "B", "B", "B", "B", "B", "B", "W", "W", "W", "W", "W", "W", "W", "W", "W", "W", "W", "W", "W", "W", "W", "W", "B", "B", "B", "B", "B", "B", "B", "B", "W", "W", "W", "W"], "cartesian_positions_angstrom": [[2.869, 6.267, -15.054], [-0.944, 9.353, -15.058], [-5.101, 7.807, -15.022], [-1.307, 4.713, -14.978], [-3.918, 5.321, -14.899], [-0.134, 2.275, -14.789], [-3.551, 9.922, -14.839], [0.244, 6.846, -14.825], [-2.448, 7.282, -13.653], [-6.743, 5.741, -13.534], [-2.859, 2.594, -13.502], [1.299, 4.074, -13.358], [1.785, 6.344, -13.074], [3.218, 5.217, -13.074], [1.398, 1.729, -13.03], [-0.553, 8.333, -13.037], [-2.462, 4.924, -12.969], [-4.662, 6.713, -12.978], [-2.039, 9.406, -12.946], [-1.043, 3.796, -12.708], [-4.687, 4.422, -12.517], [-0.407, 5.964, -12.377], [-4.252, 8.918, -12.294], [-0.858, 1.227, -12.218], [-3.265, 6.066, -11.858], [3.096, 6.369, -10.62], [-6.184, 5.655, -10.647], [-0.026, 6.428, -10.575], [-3.034, 6.314, -10.514], [1.524, 3.521, -10.466], [-1.476, 3.489, -10.337], [0.019, 2.254, -10.292], [-2.633, 9.992, -10.472], [-4.739, 8.293, -10.3], [0.146, 9.498, -10.19], [-2.885, 2.399, -9.761], [-1.468, 8.642, -9.751], [-0.0, 0.427, -9.385], [-4.705, 6.486, -9.586], [1.556, 6.642, -9.442], [-1.544, 6.788, -9.349], [1.513, 4.686, -8.935], [-1.472, 4.719, -8.894], [-3.071, 10.802, -8.75], [-4.516, 4.695, -8.73], [-6.088, 6.784, -8.161], [3.04, 6.739, -8.057], [-3.0, 6.77, -8.051], [0.036, 6.779, -8.054], [-0.004, 4.832, -7.495], [3.053, 4.809, -7.436], [-3.047, 4.883, -7.422], [-1.508, 10.941, -7.412], [-0.002, 2.906, -7.225], [-4.561, 9.04, -7.155], [-3.037, 2.978, -7.036], [-1.505, 9.075, -7.001], [-6.078, 8.092, -6.812], [-1.528, 1.982, -6.789], [-3.036, 8.098, -6.781], [0.019, 8.103, -6.755], [-3.031, 11.341, -6.251], [-4.573, 5.258, -6.236], [1.515, 5.121, -6.297], [-1.498, 5.165, -6.279], [0.006, 7.592, -5.0], [-1.514, 1.496, -5.021], [-3.043, 7.624, -5.01], [-6.084, 7.647, -5.037], [-3.038, 10.878, -4.484], [-4.557, 4.751, -4.484], [1.519, 4.751, -4.484], [-1.519, 4.751, -4.484], [0.0, 3.757, -4.196], [-4.557, 9.885, -4.196], [-3.038, 3.757, -4.196], [-1.519, 9.885, -4.196], [0.0, 1.848, -3.866], [-4.557, 7.976, -3.866], [1.519, 7.976, -3.866], [-1.519, 7.976, -3.866], [-3.038, 12.213, -3.178], [-4.557, 6.085, -3.178], [1.519, 6.085, -3.178], [-1.519, 6.085, -3.178], [0.0, 8.141, -2.462], [-1.519, 2.013, -2.462], [-3.038, 8.141, -2.462], [-6.076, 8.141, -2.462], [0.0, 6.251, -1.775], [3.038, 6.251, -1.775], [-3.038, 6.251, -1.775], [-6.076, 6.251, -1.775], [0.0, 4.341, -1.445], [3.038, 4.341, -1.445], [-3.038, 4.341, -1.445], [-1.519, 10.469, -1.445], [0.0, 9.476, -1.156], [-1.519, 3.348, -1.156], [-3.038, 9.476, -1.156], [1.519, 3.348, -1.156], [0.0, 0.476, -0.616], [-4.557, 6.604, -0.616], [1.519, 6.604, -0.616], [-1.519, 6.604, -0.616], [0.0, 9.008, 0.616], [-1.519, 2.88, 0.616], [-3.038, 9.008, 0.616], [1.519, 2.88, 0.616], [0.0, 0.008, 1.156], [-4.557, 6.136, 1.156], [1.519, 6.136, 1.156], [-1.519, 6.136, 1.156], [0.0, 5.143, 1.445], [3.038, 5.143, 1.445], [-3.038, 5.143, 1.445], [-6.076, 5.143, 1.445], [0.0, 3.233, 1.775], [-4.557, 9.361, 1.775], [-3.038, 3.233, 1.775], [-1.519, 9.361, 1.775], [0.0, 1.343, 2.462], [-4.557, 7.471, 2.462], [1.519, 7.471, 2.462], [-1.519, 7.471, 2.462], [0.0, 9.527, 3.178], [-1.519, 3.399, 3.178], [-3.038, 9.527, 3.178], [1.519, 3.399, 3.178], [0.0, 7.636, 3.866], [-1.519, 1.509, 3.866], [-3.038, 7.636, 3.866], [-6.076, 7.636, 3.866], [0.0, 5.727, 4.196], [3.038, 5.727, 4.196], [-3.038, 5.727, 4.196], [-6.076, 5.727, 4.196], [-4.557, 4.734, 4.484], [-1.519, 4.734, 4.484], [-3.038, 10.861, 4.484], [1.519, 4.734, 4.484], [0.003, 1.881, 5.03], [-4.564, 8.01, 5.025], [1.514, 7.995, 4.996], [-1.512, 7.986, 5.034], [-4.59, 4.297, 6.266], [-1.498, 4.288, 6.254], [-3.029, 10.376, 6.271], [1.513, 4.312, 6.294], [1.534, 7.459, 6.728], [-1.532, 7.494, 6.792], [-4.574, 7.518, 6.788], [-0.004, 1.393, 6.798], [3.055, 6.491, 6.971], [-3.058, 6.526, 7.025], [-6.089, 6.544, 7.101], [0.002, 6.556, 7.175], [-3.038, 4.644, 7.396], [3.052, 4.628, 7.456], [-0.009, 4.647, 7.463], [-1.546, 10.785, 7.465], [-3.043, 2.72, 7.946], [0.038, 2.733, 8.124], [-4.595, 8.839, 8.125], [-1.535, 8.822, 8.136], [-1.531, 4.767, 8.794], [-4.63, 4.723, 8.839], [-3.098, 10.859, 8.873], [1.496, 4.729, 8.956], [0.06, 8.898, 9.223], [-1.49, 2.854, 9.374], [-3.077, 8.925, 9.46], [1.524, 2.834, 9.498], [3.01, 7.104, 9.511], [-3.051, 7.059, 9.676], [-6.171, 7.082, 9.856], [-0.078, 7.164, 10.04], [-4.591, 6.059, 10.264], [1.589, 6.115, 10.276], [4.414, 6.092, 10.332], [-1.639, 6.026, 10.335], [-3.058, 3.107, 10.392], [-4.604, 9.037, 10.844], [-0.298, 3.267, 10.908], [-2.033, 9.53, 11.005], [-3.288, 3.29, 11.722], [-3.474, 9.948, 12.432], [0.344, 6.884, 12.516], [-5.02, 7.875, 12.573], [-0.021, 2.222, 12.578], [-1.196, 4.711, 12.556], [-0.854, 9.383, 12.649], [2.987, 6.212, 12.637], [-3.845, 5.376, 12.669], [-6.492, 5.846, 13.778], [-2.7, 2.76, 13.799], [1.47, 4.297, 13.806], [-2.306, 7.344, 13.821], [-2.256, 9.74, 14.431], [-0.153, 8.011, 14.503], [1.553, 6.664, 14.486], [-3.945, 11.059, 14.48], [-0.583, 3.418, 14.492], [1.246, 1.997, 14.5], [-2.496, 5.014, 14.516], [-4.425, 6.587, 14.523], [-0.441, 5.759, 15.11], [-4.248, 8.843, 15.091], [-0.835, 1.163, 15.121], [-4.628, 4.245, 15.122], [1.073, 7.804, 16.49], [-3.099, 6.301, 16.438], [-2.716, 10.876, 16.456], [0.702, 3.215, 16.455], [2.229, 5.296, 16.389], [-1.942, 3.776, 16.436], [-1.565, 8.375, 16.403], [-5.757, 6.83, 16.44], [-0.445, 5.783, 17.774], [-4.618, 4.242, 17.78], [-4.234, 8.843, 17.767], [-0.829, 1.179, 17.772], [3.585, 4.989, 18.404], [-0.59, 3.455, 18.406], [-0.233, 8.069, 18.414], [-4.384, 6.507, 18.399], [-2.171, 9.656, 18.429], [1.232, 1.999, 18.428], [1.625, 6.571, 18.431], [-2.577, 5.079, 18.425], [-6.503, 5.816, 19.059], [1.475, 4.273, 19.048], [-2.706, 2.747, 19.053], [-2.328, 7.349, 19.05], [2.984, 6.287, 20.331], [-1.202, 4.76, 20.331], [-0.82, 9.365, 20.347], [-4.996, 7.82, 20.332], [-3.456, 9.906, 20.419], [-0.041, 2.252, 20.416], [0.331, 6.86, 20.417], [-3.839, 5.317, 20.441], [1.433, 4.233, 21.695], [-2.752, 2.704, 21.71], [-2.36, 7.297, 21.705], [-6.527, 5.739, 21.735], [-2.018, 9.513, 22.372], [1.394, 1.871, 22.34], [1.746, 6.485, 22.306], [-2.386, 4.92, 22.342], [-0.387, 8.241, 22.378], [-4.55, 6.7, 22.358], [3.465, 5.115, 22.337], [-0.754, 3.638, 22.352], [-4.567, 4.342, 23.026], [-4.197, 8.921, 23.049], [-0.785, 1.255, 22.96], [-0.403, 5.888, 23.03]]}}, {"contact_face": "(112)", "contact_strains_percent": [6.6, -3.3], "area_angstrom2": 74.5, "formula": "B26Ga64O96W48", "electron_barrier_eV": 0.06, "hole_barrier_eV": 4.13, "interface_energy_J_per_m2": 2.58, "k_mesh": [4, 4, 1], "largest_force_eV_per_angstrom": 0.095, "relaxation_settled": true, "thickest_mixed_layer_angstrom": 0.0, "contact_atoms": 74, "contact_atoms_over_3.6_angstrom_from_the_semiconductors": 42, "structure_from_the_learned_potential": {"lattice_angstrom": [[4.557, 6.128, 0.0], [-7.596, 6.128, 0.0], [4.987, -1.079, 35.519]], "species": ["B", "B", "W", "W", "W", "W", "B", "B", "W", "W", "W", "W", "B", "B", "B", "W", "W", "W", "W", "B", "W", "W", "B", "O", "O", "O", "Ga", "O", "Ga", "Ga", "Ga", "O", "O", "O", "O", "Ga", "Ga", "Ga", "Ga", "O", "O", "O", "O", "O", "O", "O", "O", "Ga", "Ga", "Ga", "Ga", "O", "O", "O", "O", "Ga", "Ga", "Ga", "Ga", "O", "O", "O", "O", "O", "O", "O", "O", "Ga", "Ga", "Ga", "Ga", "O", "O", "O", "O", "Ga", "Ga", "Ga", "Ga", "O", "O", "O", "O", "O", "O", "O", "O", "Ga", "Ga", "Ga", "Ga", "O", "O", "O", "O", "Ga", "Ga", "Ga", "Ga", "O", "O", "O", "O", "O", "O", "O", "O", "Ga", "Ga", "Ga", "Ga", "O", "O", "O", "O", "Ga", "Ga", "Ga", "Ga", "O", "O", "O", "O", "O", "O", "O", "O", "Ga", "Ga", "Ga", "Ga", "O", "O", "O", "O", "Ga", "Ga", "Ga", "Ga", "O", "O", "O", "O", "O", "O", "O", "O", "Ga", "Ga", "Ga", "Ga", "O", "O", "O", "O", "Ga", "Ga", "Ga", "Ga", "O", "O", "O", "O", "O", "O", "O", "O", "Ga", "Ga", "Ga", "Ga", "O", "O", "O", "O", "Ga", "Ga", "Ga", "O", "Ga", "O", "O", "O", "B", "W", "W", "B", "W", "W", "W", "W", "B", "B", "B", "W", "W", "W", "W", "B", "B", "W", "W", "W", "W", "B", "B", "W", "W", "W", "W", "B", "B", "W", "W", "W", "W", "B", "B", "W", "W", "W", "W", "B", "B", "W", "W", "W", "W", "B", "B", "W", "W", "W", "W"], "cartesian_positions_angstrom": [[2.533, 4.899, -14.893], [-1.311, 8.043, -14.803], [-2.124, 2.979, -14.8], [-2.872, 10.073, -14.778], [-5.954, 6.086, -14.789], [0.918, 6.965, -14.697], [0.079, 2.041, -14.608], [-3.722, 5.081, -14.56], [-3.453, 7.356, -13.995], [0.382, 4.28, -13.966], [3.475, 6.563, -13.47], [-0.237, 9.582, -13.329], [-4.538, 5.73, -12.984], [-0.794, 2.667, -12.939], [-2.426, 8.933, -12.833], [2.826, 3.859, -12.781], [-0.944, 6.982, -12.722], [-6.207, 7.676, -12.687], [-2.297, 4.703, -12.638], [1.34, 5.814, -12.555], [1.671, 8.144, -12.175], [-2.073, 11.116, -12.175], [3.285, 5.395, -11.44], [0.711, 6.405, -11.366], [-1.934, 6.111, -11.152], [-6.168, 6.525, -10.765], [-0.176, 9.674, -10.534], [3.149, 6.327, -10.465], [1.685, 3.37, -10.395], [-1.48, 3.483, -10.323], [-2.935, 9.552, -10.241], [1.502, 8.442, -10.04], [0.053, 2.513, -9.862], [-1.44, 8.441, -9.829], [-4.39, 8.437, -9.793], [-4.667, 6.652, -9.398], [-1.541, 6.636, -9.369], [1.586, 6.614, -9.347], [0.05, 0.648, -9.334], [-4.467, 4.78, -9.071], [1.54, 4.704, -8.927], [-1.489, 4.708, -8.871], [-2.994, 10.863, -8.764], [0.023, 6.737, -8.183], [-3.044, 6.729, -8.148], [-6.06, 6.782, -8.06], [3.059, 6.8, -8.042], [0.02, 4.792, -7.464], [-3.033, 4.813, -7.473], [3.064, 4.839, -7.432], [-1.568, 10.946, -7.392], [-3.048, 2.912, -7.236], [-1.52, 9.039, -7.143], [0.009, 2.922, -7.126], [-4.54, 9.07, -7.11], [0.002, 8.087, -6.809], [-3.038, 8.075, -6.791], [-1.526, 2.006, -6.746], [1.536, 2.008, -6.738], [-3.042, 11.36, -6.246], [-4.561, 5.141, -6.33], [1.52, 5.18, -6.304], [-1.517, 5.166, -6.306], [0.006, 7.607, -5.06], [-1.527, 1.49, -5.023], [-3.039, 7.582, -5.045], [-6.073, 7.586, -5.023], [-3.038, 10.878, -4.484], [-4.557, 4.751, -4.484], [1.519, 4.751, -4.484], [-1.519, 4.751, -4.484], [0.0, 3.757, -4.196], [-4.557, 9.885, -4.196], [-3.038, 3.757, -4.196], [-1.519, 9.885, -4.196], [0.0, 1.848, -3.866], [-4.557, 7.976, -3.866], [1.519, 7.976, -3.866], [-1.519, 7.976, -3.866], [-3.038, 12.213, -3.178], [-4.557, 6.085, -3.178], [1.519, 6.085, -3.178], [-1.519, 6.085, -3.178], [0.0, 8.141, -2.462], [-1.519, 2.013, -2.462], [-3.038, 8.141, -2.462], [-6.076, 8.141, -2.462], [0.0, 6.251, -1.775], [3.038, 6.251, -1.775], [-3.038, 6.251, -1.775], [-6.076, 6.251, -1.775], [0.0, 4.341, -1.445], [3.038, 4.341, -1.445], [-3.038, 4.341, -1.445], [-1.519, 10.469, -1.445], [0.0, 9.476, -1.156], [-1.519, 3.348, -1.156], [-3.038, 9.476, -1.156], [1.519, 3.348, -1.156], [0.0, 0.476, -0.616], [-4.557, 6.604, -0.616], [1.519, 6.604, -0.616], [-1.519, 6.604, -0.616], [0.0, 9.008, 0.616], [-1.519, 2.88, 0.616], [-3.038, 9.008, 0.616], [1.519, 2.88, 0.616], [0.0, 0.008, 1.156], [-4.557, 6.136, 1.156], [1.519, 6.136, 1.156], [-1.519, 6.136, 1.156], [0.0, 5.143, 1.445], [3.038, 5.143, 1.445], [-3.038, 5.143, 1.445], [-6.076, 5.143, 1.445], [0.0, 3.233, 1.775], [-4.557, 9.361, 1.775], [-3.038, 3.233, 1.775], [-1.519, 9.361, 1.775], [0.0, 1.343, 2.462], [-4.557, 7.471, 2.462], [1.519, 7.471, 2.462], [-1.519, 7.471, 2.462], [0.0, 9.527, 3.178], [-1.519, 3.399, 3.178], [-3.038, 9.527, 3.178], [1.519, 3.399, 3.178], [0.0, 7.636, 3.866], [-1.519, 1.509, 3.866], [-3.038, 7.636, 3.866], [-6.076, 7.636, 3.866], [0.0, 5.727, 4.196], [3.038, 5.727, 4.196], [-3.038, 5.727, 4.196], [-6.076, 5.727, 4.196], [-4.557, 4.734, 4.484], [-1.519, 4.734, 4.484], [-3.038, 10.861, 4.484], [1.519, 4.734, 4.484], [0.0, 1.903, 5.047], [-4.561, 8.026, 5.024], [1.513, 8.006, 5.061], [-1.511, 7.994, 5.024], [-4.56, 4.302, 6.303], [-1.52, 4.317, 6.305], [-3.036, 10.378, 6.246], [1.522, 4.343, 6.331], [-4.574, 7.478, 6.74], [-1.512, 7.478, 6.745], [0.001, 1.41, 6.792], [1.518, 7.523, 6.809], [-6.093, 6.541, 7.107], [-3.047, 6.561, 7.124], [3.041, 6.57, 7.138], [0.01, 6.571, 7.235], [3.086, 4.664, 7.393], [-1.546, 10.772, 7.431], [-0.005, 4.671, 7.474], [-3.058, 4.69, 7.461], [-1.543, 8.812, 8.041], [-4.574, 8.83, 8.061], [0.006, 2.756, 8.147], [-3.06, 2.749, 8.178], [-3.086, 10.875, 8.763], [-1.55, 4.776, 8.868], [-4.578, 4.778, 8.924], [1.428, 4.702, 9.076], [-3.091, 8.839, 9.339], [-0.069, 8.998, 9.342], [-1.499, 2.849, 9.371], [1.627, 2.831, 9.4], [-6.237, 7.171, 9.786], [2.964, 7.17, 9.818], [-3.093, 6.971, 9.858], [0.018, 7.177, 10.038], [4.459, 6.062, 10.236], [-1.559, 6.003, 10.316], [-4.721, 6.11, 10.391], [-1.627, 9.288, 10.465], [1.709, 5.937, 10.537], [-4.466, 9.085, 10.771], [-1.107, 3.381, 11.154], [-3.751, 3.079, 11.376], [-1.765, 10.21, 11.448], [-0.148, 7.464, 12.168], [-3.995, 10.635, 12.178], [-4.386, 3.67, 12.562], [-0.749, 4.794, 12.635], [-4.43, 7.951, 12.692], [-2.093, 2.505, 12.728], [-5.857, 5.624, 12.782], [-0.609, 0.558, 12.832], [-2.233, 6.819, 12.943], [1.518, 3.756, 12.993], [1.759, 6.04, 13.333], [-1.956, 9.053, 13.474], [-3.412, 5.209, 13.961], [0.421, 2.129, 13.993], [0.692, 4.399, 14.557], [-3.11, 7.442, 14.609], [0.607, 8.644, 14.703], [-4.674, 9.521, 14.797], [-3.202, 11.668, 14.779], [-0.91, 6.505, 14.807], [-1.722, 1.444, 14.809], [-5.562, 4.584, 14.894], [-1.449, 3.766, 15.357], [-5.256, 6.855, 15.418], [-2.132, 9.076, 16.088], [1.644, 6.024, 16.067], [-6.37, 5.214, 16.628], [-2.592, 2.163, 16.607], [-2.711, 6.373, 16.733], [1.074, 3.334, 16.722], [-4.175, 4.238, 16.766], [-0.403, 1.198, 16.761], [-4.304, 8.479, 16.913], [-0.503, 5.4, 16.905], [-0.187, 7.674, 17.438], [-4.003, 10.755, 17.454], [-5.455, 6.864, 18.086], [-1.641, 3.781, 18.068], [-5.139, 9.134, 18.623], [-1.336, 6.054, 18.611], [-1.467, 10.296, 18.757], [2.354, 7.205, 18.761], [-2.931, 8.159, 18.79], [0.878, 5.069, 18.802], [-7.604, 6.241, 18.914], [-3.829, 3.193, 18.895], [-3.509, 5.462, 19.436], [0.308, 2.384, 19.454], [-4.193, 10.772, 20.164], [-0.386, 7.682, 20.105]]}, "structure_relaxed_in_r2scan": {"lattice_angstrom": [[4.557, 6.128, 0.0], [-7.596, 6.128, 0.0], [5.094, -0.962, 35.496]], "species": ["B", "B", "W", "W", "W", "W", "B", "B", "W", "W", "W", "W", "B", "B", "B", "W", "W", "W", "W", "B", "W", "W", "B", "O", "O", "O", "Ga", "O", "Ga", "Ga", "Ga", "O", "O", "O", "O", "Ga", "Ga", "Ga", "Ga", "O", "O", "O", "O", "O", "O", "O", "O", "Ga", "Ga", "Ga", "Ga", "O", "O", "O", "O", "Ga", "Ga", "Ga", "Ga", "O", "O", "O", "O", "O", "O", "O", "O", "Ga", "Ga", "Ga", "Ga", "O", "O", "O", "O", "Ga", "Ga", "Ga", "Ga", "O", "O", "O", "O", "O", "O", "O", "O", "Ga", "Ga", "Ga", "Ga", "O", "O", "O", "O", "Ga", "Ga", "Ga", "Ga", "O", "O", "O", "O", "O", "O", "O", "O", "Ga", "Ga", "Ga", "Ga", "O", "O", "O", "O", "Ga", "Ga", "Ga", "Ga", "O", "O", "O", "O", "O", "O", "O", "O", "Ga", "Ga", "Ga", "Ga", "O", "O", "O", "O", "Ga", "Ga", "Ga", "Ga", "O", "O", "O", "O", "O", "O", "O", "O", "Ga", "Ga", "Ga", "Ga", "O", "O", "O", "O", "Ga", "Ga", "Ga", "Ga", "O", "O", "O", "O", "O", "O", "O", "O", "Ga", "Ga", "Ga", "Ga", "O", "O", "O", "O", "Ga", "Ga", "Ga", "O", "Ga", "O", "O", "O", "B", "W", "W", "B", "W", "W", "W", "W", "B", "B", "B", "W", "W", "W", "W", "B", "B", "W", "W", "W", "W", "B", "B", "W", "W", "W", "W", "B", "B", "W", "W", "W", "W", "B", "B", "W", "W", "W", "W", "B", "B", "W", "W", "W", "W", "B", "B", "W", "W", "W", "W"], "cartesian_positions_angstrom": [[2.464, 4.829, -14.891], [-1.356, 7.959, -14.852], [-2.205, 2.944, -14.781], [-2.944, 10.012, -14.767], [-5.987, 6.042, -14.75], [0.848, 6.853, -14.696], [-0.02, 1.976, -14.631], [-3.78, 5.019, -14.602], [-3.474, 7.291, -14.008], [0.327, 4.192, -13.956], [3.42, 6.467, -13.492], [-0.302, 9.512, -13.372], [-4.525, 5.634, -13.023], [-0.87, 2.574, -12.919], [-2.487, 8.889, -12.81], [2.789, 3.789, -12.809], [-1.027, 6.971, -12.751], [-6.332, 7.653, -12.693], [-2.419, 4.658, -12.573], [1.316, 5.655, -12.5], [1.561, 8.05, -12.216], [-2.107, 11.022, -12.158], [3.345, 5.321, -11.431], [0.717, 6.304, -11.329], [-1.972, 6.15, -11.133], [-6.172, 6.551, -10.769], [-0.194, 9.654, -10.522], [3.157, 6.239, -10.442], [1.677, 3.338, -10.421], [-1.49, 3.515, -10.373], [-2.908, 9.551, -10.196], [1.51, 8.405, -10.094], [0.023, 2.53, -9.822], [-1.422, 8.432, -9.722], [-4.385, 8.446, -9.751], [-4.688, 6.658, -9.426], [-1.548, 6.618, -9.364], [1.579, 6.583, -9.397], [0.039, 0.668, -9.362], [-4.502, 4.792, -9.001], [1.536, 4.689, -8.878], [-1.495, 4.707, -8.821], [-2.997, 10.854, -8.706], [0.037, 6.735, -8.163], [-3.042, 6.744, -8.121], [-6.074, 6.802, -8.059], [3.043, 6.811, -8.043], [0.021, 4.803, -7.471], [-3.038, 4.836, -7.479], [3.062, 4.857, -7.44], [-1.559, 10.969, -7.396], [-3.056, 2.935, -7.184], [-1.515, 9.067, -7.052], [0.006, 2.945, -7.049], [-4.541, 9.091, -7.036], [0.0, 8.08, -6.82], [-3.036, 8.085, -6.797], [-1.531, 2.006, -6.758], [1.534, 2.008, -6.747], [-3.04, 11.387, -6.221], [-4.56, 5.171, -6.296], [1.52, 5.193, -6.276], [-1.519, 5.182, -6.276], [0.008, 7.621, -5.04], [-1.528, 1.509, -5.009], [-3.039, 7.602, -5.026], [-6.073, 7.607, -5.006], [-3.038, 10.878, -4.484], [-4.557, 4.751, -4.484], [1.519, 4.751, -4.484], [-1.519, 4.751, -4.484], [0.0, 3.757, -4.196], [-4.557, 9.885, -4.196], [-3.038, 3.757, -4.196], [-1.519, 9.885, -4.196], [0.0, 1.848, -3.866], [-4.557, 7.976, -3.866], [1.519, 7.976, -3.866], [-1.519, 7.976, -3.866], [-3.038, 12.213, -3.178], [-4.557, 6.085, -3.178], [1.519, 6.085, -3.178], [-1.519, 6.085, -3.178], [0.0, 8.141, -2.462], [-1.519, 2.013, -2.462], [-3.038, 8.141, -2.462], [-6.076, 8.141, -2.462], [0.0, 6.251, -1.775], [3.038, 6.251, -1.775], [-3.038, 6.251, -1.775], [-6.076, 6.251, -1.775], [0.0, 4.341, -1.445], [3.038, 4.341, -1.445], [-3.038, 4.341, -1.445], [-1.519, 10.469, -1.445], [0.0, 9.476, -1.156], [-1.519, 3.348, -1.156], [-3.038, 9.476, -1.156], [1.519, 3.348, -1.156], [0.0, 0.476, -0.616], [-4.557, 6.604, -0.616], [1.519, 6.604, -0.616], [-1.519, 6.604, -0.616], [0.0, 9.008, 0.616], [-1.519, 2.88, 0.616], [-3.038, 9.008, 0.616], [1.519, 2.88, 0.616], [0.0, 0.008, 1.156], [-4.557, 6.136, 1.156], [1.519, 6.136, 1.156], [-1.519, 6.136, 1.156], [0.0, 5.143, 1.445], [3.038, 5.143, 1.445], [-3.038, 5.143, 1.445], [-6.076, 5.143, 1.445], [0.0, 3.233, 1.775], [-4.557, 9.361, 1.775], [-3.038, 3.233, 1.775], [-1.519, 9.361, 1.775], [0.0, 1.343, 2.462], [-4.557, 7.471, 2.462], [1.519, 7.471, 2.462], [-1.519, 7.471, 2.462], [0.0, 9.527, 3.178], [-1.519, 3.399, 3.178], [-3.038, 9.527, 3.178], [1.519, 3.399, 3.178], [0.0, 7.636, 3.866], [-1.519, 1.509, 3.866], [-3.038, 7.636, 3.866], [-6.076, 7.636, 3.866], [0.0, 5.727, 4.196], [3.038, 5.727, 4.196], [-3.038, 5.727, 4.196], [-6.076, 5.727, 4.196], [-4.557, 4.734, 4.484], [-1.519, 4.734, 4.484], [-3.038, 10.861, 4.484], [1.519, 4.734, 4.484], [0.0, 1.882, 5.026], [-4.561, 8.005, 5.005], [1.511, 7.991, 5.04], [-1.511, 7.976, 5.008], [-4.558, 4.29, 6.275], [-1.52, 4.302, 6.276], [-3.038, 10.352, 6.22], [1.522, 4.312, 6.296], [-4.574, 7.474, 6.746], [-1.508, 7.477, 6.757], [-0.003, 1.398, 6.797], [1.518, 7.531, 6.819], [-6.095, 6.52, 7.035], [-3.045, 6.538, 7.048], [3.034, 6.544, 7.052], [0.016, 6.548, 7.181], [3.076, 4.641, 7.395], [-1.544, 10.753, 7.439], [-0.001, 4.648, 7.478], [-3.061, 4.679, 7.471], [-1.526, 8.8, 8.042], [-4.562, 8.807, 8.057], [0.002, 2.74, 8.12], [-3.077, 2.746, 8.161], [-3.081, 10.884, 8.706], [-1.544, 4.774, 8.82], [-4.579, 4.792, 8.878], [1.46, 4.689, 9.0], [-3.081, 8.814, 9.36], [-0.062, 9.027, 9.396], [-1.494, 2.863, 9.362], [1.647, 2.823, 9.423], [-6.252, 7.164, 9.748], [2.939, 7.177, 9.719], [-3.065, 6.952, 9.819], [0.008, 7.204, 10.092], [4.425, 6.059, 10.195], [-1.55, 5.968, 10.369], [-4.718, 6.145, 10.419], [-1.642, 9.371, 10.439], [1.711, 5.956, 10.519], [-4.466, 9.059, 10.767], [-1.077, 3.332, 11.13], [-3.762, 3.178, 11.327], [-1.827, 10.284, 11.432], [-0.048, 7.559, 12.213], [-3.974, 10.714, 12.156], [-4.364, 3.828, 12.495], [-0.627, 4.824, 12.571], [-4.307, 7.955, 12.69], [-2.019, 2.51, 12.749], [-5.836, 5.693, 12.806], [-0.557, 0.592, 12.808], [-2.176, 6.907, 12.916], [1.478, 3.847, 13.02], [1.816, 6.096, 13.369], [-1.909, 9.14, 13.49], [-3.374, 5.288, 13.954], [0.428, 2.19, 14.006], [0.733, 4.463, 14.6], [-3.025, 7.504, 14.628], [0.661, 8.756, 14.693], [-4.656, 9.567, 14.746], [-3.14, 11.724, 14.764], [-0.841, 6.535, 14.778], [-1.69, 1.521, 14.85], [-5.511, 4.651, 14.888], [-1.403, 3.855, 15.32], [-5.167, 6.908, 15.402], [-2.088, 9.132, 16.098], [1.695, 6.075, 16.066], [-6.315, 5.281, 16.612], [-2.526, 2.236, 16.593], [-2.671, 6.462, 16.723], [1.113, 3.419, 16.71], [-4.119, 4.27, 16.749], [-0.337, 1.226, 16.762], [-4.272, 8.553, 16.89], [-0.464, 5.46, 16.886], [-0.127, 7.727, 17.419], [-3.938, 10.813, 17.432], [-5.42, 6.918, 18.074], [-1.61, 3.832, 18.061], [-5.083, 9.184, 18.606], [-1.276, 6.092, 18.603], [-1.429, 10.375, 18.744], [2.385, 7.291, 18.731], [-2.877, 8.183, 18.77], [0.935, 5.098, 18.782], [-7.58, 6.281, 18.9], [-3.79, 3.236, 18.881], [-3.46, 5.513, 19.396], [0.353, 2.443, 19.427], [-4.145, 10.789, 20.174], [-0.381, 7.738, 20.091]]}}, {"contact_face": "(112)", "contact_strains_percent": [6.6, -3.3], "area_angstrom2": 74.5, "formula": "B24Ga64O96W47", "electron_barrier_eV": 0.06, "hole_barrier_eV": 4.13, "interface_energy_J_per_m2": 2.58, "rough_electron_barriers_at_the_semiconductors_upper_and_lower_faces_from_the_field_in_its_middle_eV": [0.24, -0.12], "k_mesh": [4, 4, 1], "largest_force_eV_per_angstrom": 0.167, "relaxation_settled": true, "thickest_mixed_layer_angstrom": 0.0, "contact_atoms": 71, "contact_atoms_over_3.6_angstrom_from_the_semiconductors": 43, "structure_from_the_learned_potential": {"lattice_angstrom": [[4.557, 6.128, 0.0], [-7.596, 6.128, 0.0], [-2.566, -2.266, 34.877]], "species": ["B", "B", "W", "W", "W", "W", "B", "B", "W", "W", "W", "W", "B", "W", "W", "W", "B", "B", "W", "B", "W", "W", "O", "O", "O", "O", "Ga", "Ga", "Ga", "Ga", "O", "O", "O", "O", "Ga", "Ga", "Ga", "Ga", "O", "O", "O", "O", "O", "O", "O", "O", "Ga", "Ga", "Ga", "Ga", "O", "O", "O", "O", "Ga", "Ga", "Ga", "Ga", "O", "O", "O", "O", "O", "O", "O", "O", "Ga", "Ga", "Ga", "Ga", "O", "O", "O", "O", "Ga", "Ga", "Ga", "Ga", "O", "O", "O", "O", "O", "O", "O", "O", "Ga", "Ga", "Ga", "Ga", "O", "O", "O", "O", "Ga", "Ga", "Ga", "Ga", "O", "O", "O", "O", "O", "O", "O", "O", "Ga", "Ga", "Ga", "Ga", "O", "O", "O", "O", "Ga", "Ga", "Ga", "Ga", "O", "O", "O", "O", "O", "O", "O", "O", "Ga", "Ga", "Ga", "Ga", "O", "O", "O", "O", "Ga", "Ga", "Ga", "Ga", "O", "O", "O", "O", "O", "O", "O", "O", "Ga", "Ga", "Ga", "Ga", "O", "O", "O", "O", "Ga", "Ga", "Ga", "Ga", "O", "O", "O", "O", "O", "O", "O", "O", "Ga", "Ga", "Ga", "Ga", "O", "O", "O", "O", "Ga", "Ga", "Ga", "Ga", "O", "O", "O", "O", "W", "B", "B", "W", "W", "W", "B", "W", "B", "W", "W", "W", "W", "B", "B", "W", "W", "W", "W", "B", "B", "W", "W", "W", "W", "B", "B", "W", "W", "W", "W", "B", "B", "W", "W", "W", "W", "B", "B", "W", "W", "W", "W", "B", "B", "W", "W", "W", "W"], "cartesian_positions_angstrom": [[2.673, 4.669, -14.725], [-1.085, 7.754, -14.653], [-4.91, 6.684, -14.534], [-1.013, 3.484, -14.503], [-3.25, 8.729, -14.494], [0.512, 5.688, -14.441], [-3.155, 4.443, -14.414], [0.494, 1.524, -14.443], [-2.779, 11.476, -13.823], [1.034, 8.334, -13.732], [-2.122, 6.152, -13.247], [1.742, 3.044, -13.211], [-2.401, 3.932, -12.725], [-4.533, 4.792, -12.571], [2.5, 5.562, -12.57], [-1.416, 8.724, -12.513], [-6.175, 6.823, -12.477], [-3.647, 9.796, -12.472], [-0.609, 1.723, -12.359], [-0.1, 6.863, -12.244], [-0.184, 4.562, -12.126], [-4.021, 7.526, -12.038], [-5.495, 6.23, -11.247], [3.01, 6.472, -10.82], [0.029, 6.32, -10.817], [-3.056, 6.372, -10.564], [1.525, 3.466, -10.383], [-3.015, 9.608, -10.379], [0.091, 9.619, -10.314], [-1.514, 3.423, -10.233], [0.099, 2.124, -10.143], [-1.476, 8.502, -10.077], [-4.545, 8.477, -9.989], [-3.018, 2.426, -9.776], [1.512, 6.668, -9.497], [-1.526, 6.63, -9.48], [-0.086, 0.464, -9.359], [-4.469, 6.607, -9.289], [-2.998, 10.857, -8.996], [1.554, 4.716, -8.897], [-1.514, 4.714, -8.817], [-4.568, 4.706, -8.808], [-6.074, 6.749, -8.176], [-0.001, 6.768, -8.177], [3.018, 6.743, -8.099], [-2.996, 6.766, -8.022], [-0.005, 4.836, -7.464], [-1.485, 10.936, -7.428], [2.989, 4.82, -7.431], [-3.018, 4.833, -7.388], [-0.001, 2.9, -7.263], [-4.559, 9.043, -7.218], [-1.508, 9.045, -7.206], [-3.038, 2.94, -7.092], [0.005, 8.074, -6.806], [-6.08, 8.095, -6.81], [-1.52, 1.98, -6.775], [-3.03, 8.128, -6.755], [-3.043, 11.266, -6.33], [-4.559, 5.216, -6.27], [1.496, 5.172, -6.293], [-1.49, 5.186, -6.274], [-0.005, 7.604, -5.054], [-1.509, 1.46, -5.045], [-3.041, 7.619, -5.029], [-6.08, 7.615, -5.066], [-3.038, 10.878, -4.484], [-4.557, 4.751, -4.484], [1.519, 4.751, -4.484], [-1.519, 4.751, -4.484], [0.0, 3.757, -4.196], [-4.557, 9.885, -4.196], [-3.038, 3.757, -4.196], [-1.519, 9.885, -4.196], [0.0, 1.848, -3.866], [-4.557, 7.976, -3.866], [1.519, 7.976, -3.866], [-1.519, 7.976, -3.866], [-3.038, 12.213, -3.178], [-4.557, 6.085, -3.178], [1.519, 6.085, -3.178], [-1.519, 6.085, -3.178], [0.0, 8.141, -2.462], [-1.519, 2.013, -2.462], [-3.038, 8.141, -2.462], [-6.076, 8.141, -2.462], [0.0, 6.251, -1.775], [3.038, 6.251, -1.775], [-3.038, 6.251, -1.775], [-6.076, 6.251, -1.775], [0.0, 4.341, -1.445], [3.038, 4.341, -1.445], [-3.038, 4.341, -1.445], [-1.519, 10.469, -1.445], [0.0, 9.476, -1.156], [-1.519, 3.348, -1.156], [-3.038, 9.476, -1.156], [1.519, 3.348, -1.156], [0.0, 0.476, -0.616], [-4.557, 6.604, -0.616], [1.519, 6.604, -0.616], [-1.519, 6.604, -0.616], [0.0, 9.008, 0.616], [-1.519, 2.88, 0.616], [-3.038, 9.008, 0.616], [1.519, 2.88, 0.616], [0.0, 0.008, 1.156], [-4.557, 6.136, 1.156], [1.519, 6.136, 1.156], [-1.519, 6.136, 1.156], [0.0, 5.143, 1.445], [3.038, 5.143, 1.445], [-3.038, 5.143, 1.445], [-6.076, 5.143, 1.445], [0.0, 3.233, 1.775], [-4.557, 9.361, 1.775], [-3.038, 3.233, 1.775], [-1.519, 9.361, 1.775], [0.0, 1.343, 2.462], [-4.557, 7.471, 2.462], [1.519, 7.471, 2.462], [-1.519, 7.471, 2.462], [0.0, 9.527, 3.178], [-1.519, 3.399, 3.178], [-3.038, 9.527, 3.178], [1.519, 3.399, 3.178], [0.0, 7.636, 3.866], [-1.519, 1.509, 3.866], [-3.038, 7.636, 3.866], [-6.076, 7.636, 3.866], [0.0, 5.727, 4.196], [3.038, 5.727, 4.196], [-3.038, 5.727, 4.196], [-6.076, 5.727, 4.196], [-4.557, 4.734, 4.484], [-1.519, 4.734, 4.484], [-3.038, 10.861, 4.484], [1.519, 4.734, 4.484], [0.006, 1.887, 5.042], [-4.564, 8.005, 5.052], [1.512, 8.017, 5.034], [-1.511, 8.005, 5.053], [-4.567, 4.312, 6.304], [-1.503, 4.285, 6.277], [-3.039, 10.375, 6.263], [1.516, 4.292, 6.286], [1.518, 7.495, 6.763], [0.007, 1.413, 6.791], [-1.521, 7.529, 6.803], [-4.568, 7.524, 6.803], [3.048, 6.542, 7.076], [-3.042, 6.553, 7.107], [-6.084, 6.565, 7.209], [-0.004, 6.567, 7.225], [-3.017, 4.667, 7.402], [3.05, 4.645, 7.403], [-1.549, 10.779, 7.422], [-0.0, 4.641, 7.434], [-3.043, 2.737, 8.068], [0.029, 2.732, 8.14], [-1.529, 8.863, 8.154], [-4.576, 8.853, 8.158], [-3.042, 10.893, 8.789], [1.521, 4.787, 8.852], [-1.549, 4.757, 8.854], [-4.593, 4.774, 8.932], [0.019, 9.031, 9.335], [-1.528, 2.827, 9.384], [-3.095, 8.958, 9.495], [1.573, 2.932, 9.525], [3.045, 7.089, 9.712], [-3.016, 7.081, 9.756], [-0.045, 7.286, 10.046], [-6.028, 7.197, 10.062], [-3.066, 12.189, 10.168], [1.565, 6.091, 10.222], [-1.554, 6.061, 10.304], [-4.472, 6.062, 10.302], [-3.074, 2.997, 10.726], [-0.06, 3.135, 10.738], [-4.518, 9.391, 10.883], [-1.877, 9.413, 10.948], [0.1, 4.851, 12.043], [0.083, 2.512, 12.133], [-1.536, 8.75, 12.223], [-3.155, 10.616, 12.238], [0.522, 7.715, 12.265], [-6.176, 6.735, 12.337], [-4.026, 5.703, 12.357], [-2.574, 3.928, 12.406], [2.301, 5.524, 12.497], [2.154, 3.226, 12.962], [-1.83, 6.455, 13.093], [-1.035, 0.992, 13.545], [-4.891, 4.056, 13.678], [3.198, 4.862, 14.229], [-0.499, 7.865, 14.353], [-0.525, 3.671, 14.25], [-2.785, 8.903, 14.273], [-4.375, 6.848, 14.286], [1.018, 5.863, 14.337], [1.051, 1.68, 14.437], [-2.727, 4.734, 14.552], [-2.281, 11.654, 14.983], [1.597, 8.569, 14.987], [-1.621, 6.343, 15.709], [2.201, 3.268, 15.643], [-1.905, 4.082, 16.203], [-5.697, 7.129, 16.202], [-1.044, 9.063, 16.328], [2.77, 5.977, 16.31], [-4.126, 5.067, 16.355], [-0.305, 1.987, 16.344], [0.52, 7.008, 16.415], [-3.249, 10.025, 16.444], [-3.534, 7.768, 17.02], [0.258, 4.702, 17.004], [-2.864, 2.433, 17.676], [-6.666, 5.515, 17.667], [1.429, 6.265, 18.248], [-2.414, 9.394, 18.222], [-2.287, 5.134, 18.347], [1.512, 2.077, 18.332], [-0.797, 7.274, 18.374], [2.964, 4.213, 18.353], [-0.698, 3.056, 18.485], [-4.483, 6.14, 18.489], [-0.242, 9.991, 19.029], [3.56, 6.923, 19.001], [0.391, 4.683, 19.704], [-3.33, 7.767, 19.707]]}, "structure_relaxed_in_r2scan": {"lattice_angstrom": [[4.557, 6.128, 0.0], [-7.596, 6.128, 0.0], [-2.799, -2.435, 34.92]], "species": ["B", "B", "W", "W", "W", "W", "B", "B", "W", "W", "W", "W", "B", "W", "W", "W", "B", "B", "W", "B", "W", "W", "O", "O", "O", "O", "Ga", "Ga", "Ga", "Ga", "O", "O", "O", "O", "Ga", "Ga", "Ga", "Ga", "O", "O", "O", "O", "O", "O", "O", "O", "Ga", "Ga", "Ga", "Ga", "O", "O", "O", "O", "Ga", "Ga", "Ga", "Ga", "O", "O", "O", "O", "O", "O", "O", "O", "Ga", "Ga", "Ga", "Ga", "O", "O", "O", "O", "Ga", "Ga", "Ga", "Ga", "O", "O", "O", "O", "O", "O", "O", "O", "Ga", "Ga", "Ga", "Ga", "O", "O", "O", "O", "Ga", "Ga", "Ga", "Ga", "O", "O", "O", "O", "O", "O", "O", "O", "Ga", "Ga", "Ga", "Ga", "O", "O", "O", "O", "Ga", "Ga", "Ga", "Ga", "O", "O", "O", "O", "O", "O", "O", "O", "Ga", "Ga", "Ga", "Ga", "O", "O", "O", "O", "Ga", "Ga", "Ga", "Ga", "O", "O", "O", "O", "O", "O", "O", "O", "Ga", "Ga", "Ga", "Ga", "O", "O", "O", "O", "Ga", "Ga", "Ga", "Ga", "O", "O", "O", "O", "O", "O", "O", "O", "Ga", "Ga", "Ga", "Ga", "O", "O", "O", "O", "Ga", "Ga", "Ga", "Ga", "O", "O", "O", "O", "W", "B", "B", "W", "W", "W", "B", "W", "B", "W", "W", "W", "W", "B", "B", "W", "W", "W", "W", "B", "B", "W", "W", "W", "W", "B", "B", "W", "W", "W", "W", "B", "B", "W", "W", "W", "W", "B", "B", "W", "W", "W", "W", "B", "B", "W", "W", "W", "W"], "cartesian_positions_angstrom": [[2.85, 4.779, -14.723], [-0.931, 7.837, -14.66], [-4.742, 6.75, -14.527], [-0.843, 3.639, -14.603], [-3.12, 8.859, -14.501], [0.706, 5.848, -14.414], [-2.986, 4.52, -14.424], [0.699, 1.64, -14.511], [-2.626, 11.58, -13.854], [1.196, 8.469, -13.73], [-1.953, 6.24, -13.282], [1.871, 3.191, -13.21], [-2.158, 3.971, -12.669], [-4.242, 4.932, -12.482], [2.721, 5.636, -12.538], [-1.312, 8.823, -12.601], [-6.083, 6.957, -12.472], [-3.463, 9.908, -12.448], [-0.543, 1.926, -12.659], [0.002, 6.96, -12.243], [-0.018, 4.613, -12.099], [-3.9, 7.605, -12.074], [-5.442, 6.344, -11.264], [2.969, 6.204, -10.643], [0.091, 6.394, -10.81], [-3.058, 6.315, -10.608], [1.486, 3.412, -10.328], [-2.95, 9.621, -10.369], [0.135, 9.579, -10.318], [-1.433, 3.449, -10.267], [0.045, 2.123, -10.023], [-1.44, 8.504, -9.979], [-4.504, 8.479, -9.989], [-2.935, 2.426, -9.787], [1.522, 6.664, -9.468], [-1.504, 6.635, -9.521], [-0.134, 0.438, -9.362], [-4.482, 6.62, -9.335], [-2.956, 10.848, -8.928], [1.538, 4.682, -8.793], [-1.506, 4.75, -8.805], [-4.539, 4.711, -8.798], [-6.062, 6.759, -8.157], [0.018, 6.791, -8.155], [3.02, 6.744, -8.037], [-2.999, 6.792, -8.047], [0.002, 4.857, -7.465], [-1.482, 10.956, -7.446], [2.985, 4.834, -7.404], [-3.012, 4.863, -7.418], [0.001, 2.929, -7.153], [-4.558, 9.061, -7.137], [-1.505, 9.07, -7.121], [-3.034, 2.966, -7.051], [0.011, 8.091, -6.808], [-6.078, 8.087, -6.813], [-1.521, 1.989, -6.77], [-3.025, 8.123, -6.766], [-3.036, 11.287, -6.294], [-4.553, 5.23, -6.251], [1.494, 5.211, -6.246], [-1.493, 5.216, -6.252], [-0.001, 7.627, -5.031], [-1.513, 1.484, -5.015], [-3.04, 7.632, -5.011], [-6.08, 7.624, -5.039], [-3.038, 10.878, -4.484], [-4.557, 4.751, -4.484], [1.519, 4.751, -4.484], [-1.519, 4.751, -4.484], [0.0, 3.757, -4.196], [-4.557, 9.885, -4.196], [-3.038, 3.757, -4.196], [-1.519, 9.885, -4.196], [0.0, 1.848, -3.866], [-4.557, 7.976, -3.866], [1.519, 7.976, -3.866], [-1.519, 7.976, -3.866], [-3.038, 12.213, -3.178], [-4.557, 6.085, -3.178], [1.519, 6.085, -3.178], [-1.519, 6.085, -3.178], [0.0, 8.141, -2.462], [-1.519, 2.013, -2.462], [-3.038, 8.141, -2.462], [-6.076, 8.141, -2.462], [0.0, 6.251, -1.775], [3.038, 6.251, -1.775], [-3.038, 6.251, -1.775], [-6.076, 6.251, -1.775], [0.0, 4.341, -1.445], [3.038, 4.341, -1.445], [-3.038, 4.341, -1.445], [-1.519, 10.469, -1.445], [0.0, 9.476, -1.156], [-1.519, 3.348, -1.156], [-3.038, 9.476, -1.156], [1.519, 3.348, -1.156], [0.0, 0.476, -0.616], [-4.557, 6.604, -0.616], [1.519, 6.604, -0.616], [-1.519, 6.604, -0.616], [0.0, 9.008, 0.616], [-1.519, 2.88, 0.616], [-3.038, 9.008, 0.616], [1.519, 2.88, 0.616], [0.0, 0.008, 1.156], [-4.557, 6.136, 1.156], [1.519, 6.136, 1.156], [-1.519, 6.136, 1.156], [0.0, 5.143, 1.445], [3.038, 5.143, 1.445], [-3.038, 5.143, 1.445], [-6.076, 5.143, 1.445], [0.0, 3.233, 1.775], [-4.557, 9.361, 1.775], [-3.038, 3.233, 1.775], [-1.519, 9.361, 1.775], [0.0, 1.343, 2.462], [-4.557, 7.471, 2.462], [1.519, 7.471, 2.462], [-1.519, 7.471, 2.462], [0.0, 9.527, 3.178], [-1.519, 3.399, 3.178], [-3.038, 9.527, 3.178], [1.519, 3.399, 3.178], [0.0, 7.636, 3.866], [-1.519, 1.509, 3.866], [-3.038, 7.636, 3.866], [-6.076, 7.636, 3.866], [0.0, 5.727, 4.196], [3.038, 5.727, 4.196], [-3.038, 5.727, 4.196], [-6.076, 5.727, 4.196], [-4.557, 4.734, 4.484], [-1.519, 4.734, 4.484], [-3.038, 10.861, 4.484], [1.519, 4.734, 4.484], [0.003, 1.862, 5.023], [-4.565, 7.986, 5.03], [1.514, 7.996, 5.009], [-1.51, 7.992, 5.032], [-4.566, 4.309, 6.278], [-1.495, 4.262, 6.24], [-3.043, 10.363, 6.246], [1.513, 4.268, 6.261], [1.523, 7.492, 6.762], [-0.002, 1.394, 6.795], [-1.517, 7.547, 6.816], [-4.569, 7.516, 6.806], [3.042, 6.517, 7.024], [-3.035, 6.551, 7.042], [-6.088, 6.546, 7.148], [-0.001, 6.563, 7.169], [-3.003, 4.672, 7.391], [3.035, 4.617, 7.43], [-1.553, 10.765, 7.441], [0.003, 4.629, 7.442], [-3.034, 2.748, 8.012], [0.016, 2.702, 8.13], [-1.516, 8.867, 8.154], [-4.584, 8.823, 8.148], [-3.067, 10.873, 8.773], [1.517, 4.751, 8.817], [-1.513, 4.785, 8.757], [-4.604, 4.802, 8.869], [0.074, 9.084, 9.327], [-1.528, 2.825, 9.376], [-3.132, 8.938, 9.538], [1.55, 2.895, 9.562], [2.972, 7.072, 9.704], [-2.999, 7.058, 9.747], [0.015, 7.402, 10.099], [-6.075, 7.147, 10.085], [-3.14, 12.164, 10.187], [1.5, 6.052, 10.256], [-1.474, 6.087, 10.259], [-4.474, 6.052, 10.331], [-2.976, 3.291, 10.558], [-0.112, 3.102, 10.737], [-4.604, 9.336, 10.851], [-1.994, 9.423, 11.006], [-0.022, 4.836, 12.027], [0.014, 2.497, 12.137], [-1.673, 8.703, 12.238], [-3.296, 10.635, 12.296], [0.373, 7.645, 12.409], [-6.279, 6.729, 12.393], [-4.146, 5.607, 12.352], [-2.726, 3.812, 12.425], [2.154, 5.501, 12.488], [2.075, 3.17, 13.027], [-1.946, 6.346, 13.071], [-1.134, 0.93, 13.557], [-4.993, 3.955, 13.705], [3.038, 4.864, 14.267], [-0.704, 7.81, 14.346], [-0.662, 3.601, 14.253], [-2.896, 8.858, 14.295], [-4.471, 6.735, 14.315], [0.877, 5.858, 14.387], [0.969, 1.613, 14.463], [-2.864, 4.682, 14.565], [-2.399, 11.582, 15.016], [1.424, 8.507, 15.044], [-1.709, 6.269, 15.743], [2.126, 3.214, 15.662], [-2.016, 4.009, 16.227], [-5.818, 7.079, 16.214], [-1.137, 8.951, 16.353], [2.704, 5.892, 16.344], [-4.224, 5.014, 16.417], [-0.416, 1.976, 16.351], [0.464, 6.914, 16.517], [-3.322, 9.941, 16.506], [-3.654, 7.688, 17.045], [0.152, 4.622, 17.016], [-2.943, 2.393, 17.719], [-6.742, 5.464, 17.7], [1.302, 6.226, 18.224], [-2.536, 9.34, 18.24], [-2.38, 5.031, 18.385], [1.417, 1.999, 18.333], [-0.919, 7.217, 18.398], [2.859, 4.188, 18.38], [-0.782, 3.007, 18.514], [-4.58, 6.091, 18.526], [-0.374, 9.923, 19.055], [3.471, 6.877, 19.013], [0.338, 4.637, 19.713], [-3.401, 7.693, 19.754]]}}], "notes_on_the_results": {"notes": ["at electron barriers under 0.31 eV the Fermi level is inside r²SCAN's own conduction band, whose electrons may hold the barrier up", "the search could add or remove atoms at the chemical potentials given, as if from a reservoir, and the interface energy includes what that gained; had the two crystals been their only source, with pure elements left over, the same cells would give 2.61 J/m², or less if those elements reacted in turn", "the valence edge is the highest level on the k-mesh, without spin–orbit coupling, so the gap and the hole barrier may be a little over this method's converged values"]}, "run_times": ["structure search with the learned potential PET-MAD, 4 runs (231 to 258 atoms): 1,043 to 2,044 s each on 16 vCPUs (AMD EPYC).", "r²SCAN relaxation, 3 runs (231 to 258 atoms): 751 to 1,767 s each on 16 vCPUs (Intel Xeon).", "r²SCAN single point (258 atoms): 932 s on 60 vCPUs (AMD EPYC).", "r²SCAN single point, 2 runs (231 to 234 atoms): 202 to 217 s each on 60 vCPUs (AMD EPYC)."]}